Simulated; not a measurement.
{"formula": "CrBr3", "space_group": "R-3", "property": "the electronic and static permittivities, Born charges and optical vibrations at Γ", "method": {"name": "the dielectric response, starting from the crystal as relaxed in r²SCAN", "program": "our DFT code", "run_in": "r²SCAN, with HSE06's ε∞", "as_run": ["Our DFT code calculated the vibrations at Γ and the Born charges in r²SCAN, from the forces and the Berry phases with atoms moved, for the relaxed crystal, in its magnetic order. Perturbation theory here doesn't take that functional with spin, so the electronic permittivity is HSE06's, on the same structure. In our tests HSE06's electronic permittivity was 5% below the measured one in MnO, and 7 to 25% below PBEsol+U's in four oxides."], "by_quantity": ["birefringence: HSE06, on the structure from r²SCAN, of the electrons alone, at long wavelengths; in size", "electronic permittivity: HSE06, on the structure from r²SCAN", "refractive index: HSE06, on the structure from r²SCAN, of the electrons alone, at long wavelengths"], "in_general": "Perturbation theory gives the electronic permittivity and, except in most magnets, the Born charges. Where it can't take the ground state's functional, another stands in. Harmonic vibrations give the ions' part. Against measurements, r²SCAN's electronic permittivity was typically 5% off (HSE06's 2%), at worst 31% high or 66% low, and the top frequency 3%. Across 120 crystals, r²SCAN's static permittivity was typically 4% off below 20, and 21% above. Our DFT code gives the electrons' response and force constants. A repeat uses VASP. Our own scripts take slopes where runs give only forces or Berry phases, impose symmetry and sum rules, find the modes, and apply Gonze and Lee's formulas.", "caveats": ["It is sometimes given in P3, a subgroup of this structure's R-3."]}, "notes": ["Our DFT code calculated the vibrations at Γ and the Born charges in r²SCAN, from the forces and the Berry phases with atoms moved, for the relaxed crystal, in its magnetic order. Perturbation theory here doesn't take that functional with spin, so the electronic permittivity is HSE06's, on the same structure. In our tests HSE06's electronic permittivity was 5% below the measured one in MnO, and 7 to 25% below PBEsol+U's in four oxides."], "structure": {"cell": {"a": 6.387, "c": 19.162}, "sites": [["Cr", "6c", 0, 0, 0.1666], ["Br", "18f", -0.0222, 0.3116, 0.0918]], "relaxed_in": "r²SCAN", "starting_structure": "a measured one from the Crystallography Open Database"}, "values": {"electronic_permittivity": "4.17 (in HSE06, on the structure from r²SCAN)", "static_permittivity": 5.3, "refractive_index": "2.042 (in HSE06, on the structure from r²SCAN)", "birefringence": "0.317 (in HSE06, on the structure from r²SCAN)", "lowest_optical_vibration_at_Γ_in_cm⁻¹": "71 (in r²SCAN)", "highest_vibration_at_Γ_without_the_longitudinal_shift_in_cm⁻¹": "302 (in r²SCAN)", "highest_vibration_at_Γ_with_the_longitudinal_shift_in_cm⁻¹": 311}, "notes_on_the_results": {"notes": ["Electronic permittivity ε∞, with the ions held: 4.59 in the plane of a and b and 3.33 along c, with a mean of 4.17. Well below the gap and above the vibrations, the mean gives a refractive index of 2.042, and the birefringence is 0.317, with the lower index for a field along c.", "Born charges in e, as means over directions: Cr +2.38 (principal values +1.23, +2.95 and +2.95), Br −0.79 (principal values −1.57, −0.73 and −0.08).", "Static permittivity, with the ions free and the cell held: 6.22 in the plane of a and b and 3.54 along c, with a mean of 5.33. Of the 1.16 that the ions add to the mean, 1.00 comes from the vibration at 248 cm⁻¹ (kinetic energy 78% Cr and 22% Br). The polar vibrations' mean frequency, weighted by what each adds and taken over inverse squares, is 236 cm⁻¹. That leaves out those under 154 cm⁻¹, which together add only 0.01.", "Optical vibrations at Γ, without the longitudinal shift, in cm⁻¹: 71 (×2), 80*, 101, 108* (×2), 120, 140 (×2), 147 (×2), 154* (×2), 178, 179*, 230, 248* (×2), 271 (×2), 302*. Those marked * are infrared-active. The lowest one's kinetic energy is 100% Br, and the highest one's 80% Cr and 20% Br. With the field that a long polar wave brings, the highest frequency in any direction is 311 cm⁻¹.", "For comparison, the crystal was relaxed again and calculated wholly in PBEsol, with a U of 2.8 eV on Cr. Its volume there is 2.1% smaller. That gives a mean electronic permittivity of 5.03 and a static one of 5.86, with the lowest vibration at 65 cm⁻¹."]}, "run_times": {"this_calculation": ["Our DFT code, r²SCAN finite-difference Γ-point phonons with their ground state (8 atoms, 81 k-points, spin-polarised): 80 s on 16 vCPUs (Intel Xeon).", "Our DFT code, r²SCAN single point with Berry-phase polarisation (8 atoms, 5×5×5 k-mesh, spin-polarised): 26 s on 4 vCPUs (AMD EPYC).", "Our DFT code, r²SCAN single point with Berry-phase polarisation, 8 runs (8 atoms, 5×5×5 k-mesh, spin-polarised): 18 to 26 s each on 16 vCPUs (AMD EPYC), summing to 2.8 min.", "Our DFT code, HSE06 single point (8 atoms, 25 k-points, spin-polarised): 9 s on 16 vCPUs (AMD EPYC).", "Our DFT code, HSE06 DFPT permittivity and Born charges with their ground state (8 atoms, 25 k-points, 72-point k-mesh for the field's response in a reduced basis, 256-point k-mesh for the sum of the electric susceptibility, 2×2×2 k-mesh for the exact exchange in that response, spin-polarised): 50 min on 32 vCPUs (Intel Xeon).", "Our DFT code, PBEsol+U single point (8 atoms, 50 k-points, spin-polarised): 5 s on 4 vCPUs (AMD EPYC).", "Our DFT code, PBEsol+U relaxation (8 atoms, 50 k-points, spin-polarised, 7 steps): 11 s on 4 vCPUs (AMD EPYC).", "Our DFT code, PBEsol+U relaxation (8 atoms, 196 k-points, spin-polarised, 2 steps): 19 s on 16 vCPUs (AMD EPYC).", "Our DFT code, PBEsol+U single point with band energies (8 atoms, 196 k-points, bands at 66 k-points, spin-polarised): 6 s on 16 vCPUs (AMD EPYC).", "Our DFT code, PBEsol+U single point with band energies, 2 runs (8 atoms, 196 k-points, spin-polarised): 14 s (bands at 45 k-points) and 15 s (bands at 43 k-points) on 4 vCPUs (AMD EPYC).", "Our DFT code, PBEsol+U DFPT Γ-point phonons, permittivity and Born charges with their ground state (8 atoms, 81 k-points, 200-point k-mesh for the field's response in a reduced basis, 600-point k-mesh for the sum of the electric susceptibility, spin-polarised): 6.1 min on 16 vCPUs (Intel Xeon).", "Together these used 30 vCPU-hours."]}}